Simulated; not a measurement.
{"formula": "Y2Ni2Ag", "space_group": "P4/mbm", "property": "optical response and colour of a metal", "method": {"name": "r²SCAN", "program": "dft", "known_error": "In our tests on 21 metals, its reflectance near 633 nm missed the measured one by 4 percentage points in the median, but by 19 to 28 in copper, TiN and AuAl₂, and in an earlier test by 38 in VN."}, "notes": ["The spectrum is that of independent particles, without local fields or spin–orbit coupling. The free electrons' damping isn't calculated, but taken as 0.1 eV. The transitions between bands are smeared by 0.1 eV, and their lifetimes, which would smooth peaks and dips, are left out.", "A reflectance is a flat surface's at normal incidence, and the colour is that of its mirror reflection in daylight. They and ε are means over polarisations. The film is free-standing and has that mean ε, and the sunlight is AM1.5G. The sphere is far smaller than the wavelength, and a value for a range is a mean over photon energy.", "r²SCAN puts the filled d bands of Ag too high, so any transitions from them begin too low, in a true metal by some tenths of an eV.", "The lowest plasmon is taken as the first energy at which ε₁ rises through zero with an ε₂ under 2, or under 5 if that zero is sharp. The strongest peak of energy loss can lie far higher. Over 8 eV ε₁ often grazes zero, so the plasmon can be many eV wide, and another zero could have counted. Its energy hasn't been tested against measurement."], "structure": {"cell": {"a": 7.256, "c": 3.651}, "sites": [["Y", "4g", 0.1786, 0.6786, 0], ["Ni", "4h", 0.3838, 0.8838, 0.5], ["Ag", "2b", 0, 0, 0.5]], "relaxed_in": "r²SCAN", "starting_structure": "a calculated one from the Open Quantum Materials Database"}, "values": {"unscreened_plasma_energy_of_free_electrons_eV": 3.61, "least_unscreened_plasma_energy_over_polarisations_eV": 3.5, "polarisation_of_plasmon_and_onset": "none, as they are those of the mean ε", "lowest_plasmon_eV": 12.31, "interband_onset_eV": null, "reflectance_percent": {"450 nm": 56, "550 nm": 61, "633 nm": 59, "650 nm": 59}, "permittivity_at_633_nm": {"ε1": -5.4, "ε2": 19}, "interband_ε2": {"0.5 eV": 76, "0.75 eV": 48, "1 eV": 37, "1.25 eV": 29, "1.5 eV": 27, "2 eV": 19, "3 eV": 9.8, "5 eV": 4.6}, "plasmonic_quality_−ε1/ε2_at_633_nm": 0.28, "colour_CIELAB": {"L*": 82, "a*": -1, "b*": 4, "C*": 4}, "sunlight_absorbed_by_an_opaque_piece_percent": 37, "daylight_through_a_10_nm_film_percent": 26, "width_of_hyperbolic_range_eV": 0.0, "absorption_of_a_small_sphere_in_water_um2_per_um3": {"400 to 700 nm": 20, "700 to 1350 nm": 5.0}, "mean_interband_ε2_from_800_to_2500_nm": 40}, "ground_state": {"method": "r²SCAN", "program": "dft", "energy_above_hull_meV_per_atom": 22, "magnetic_order": "none"}, "notes_on_the_results": {"notes": ["The free electrons' plasma energy is 3.61 eV (3.5 across c and 3.8 along c). With the transitions between bands, the lowest plasmon lies at 12.31 eV, where the mean ε₁ rises through zero and ε₂, with the free electrons' part, is 0.94.", "The mean ε₂ of the transitions between bands is already over 1 at 0.3 eV, the lowest energy that is looked at, so no onset is given. A clear window, in which it stays under 1 just above the plasmon, is looked for only where the plasmon lies under 5 eV.", "Between 0.5 and 5 eV, a small sphere of it in water absorbs with its most prominent peak at 4.70 eV, where its cross-section for each volume is 97 μm² per μm³ and ε is −1.7 + 4.0i for the polarisation that absorbs most. The sphere's plasmon needs ε₁ near −3.5 and a small ε₂.", "From 5.40 eV to 5.90 eV, ε₁ is negative for one polarisation and positive for another, and that is the widest of several such stretches. But to count as hyperbolic it has to be larger in size than ε₂ in both, and no such range is 0.05 eV wide. Within that stretch it comes nearest at 5.76 eV, where ε is 0.20 + 4.4i across c and −1.4 + 5.1i along c.", "The remaining notes are on the crystal's structure and ground state.", "The crystal lies 22 meV per atom above another structure of this formula, one from Alexandria in space group Cmmm."]}, "run_times": {"this_property": ["r²SCAN single point with independent-particle optics (10 atoms, 300 k-points, 150-point k-mesh for the optics, 175 bands, k·p interpolation between the k-points): 2.2 min on 4 vCPUs (Intel Xeon)."]}}